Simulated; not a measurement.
{"formula": "Cs3BiSe3", "space_group": "P2_13", "property": "phonon spectrum", "method": {"name": "harmonic phonons by finite displacements in r²SCAN+rVV10", "program": "The DFT code for the forces and phonopy 4.13 for the interpolation, with our own scripts for the force constants and sums", "known_error": "In our tests of r²SCAN on insulators without moments, the highest optical frequency at Γ, without any longitudinal shift, was typically 1.3% from the measured one (91 crystals) and the entropy at 298 K 1.2% (62), with nine in ten within about 6 and 4%, but one soft polar mode was 30% too low."}, "notes": ["The force constants are from frozen waves at 4 distinct wavevectors, on a superlattice that is at least 21 Å across.", "The LO–TO splitting is from Born charges and ε∞ found by perturbation theory with r²SCAN.", "The optical frequencies at Γ are without the shift of the longitudinal modes.", "The sums over the modes are given whether or not the crystal survives to each temperature, and leave out anharmonicity and thermal expansion.", "An instability between the calculated wavevectors could be missed, as could a weak one to a uniform strain.", "The Debye temperature is that of a Debye spectrum with the same mean frequency, and can lie far from the usual one, which rests on the sound waves.", "The dispersion's lines are in the reciprocal axes of the conventional cell, and run from Γ up to the wave that doubles the primitive cell. A point with * is interpolated, which is least sure for the lowest branches, and can make a real mode imaginary. At ζ = 0 the longitudinal modes have their shift for that direction.", "The vibrations are calculated without spin–orbit coupling, which can shift them with such heavy atoms.", "The remaining notes are on the crystal's structure and ground state.", "Without spin–orbit coupling, the gap in r²SCAN+rVV10 of a compound of Pb, Bi or Po can be far wider than the real one, as it is in PbTe and Bi₂Te₃.", "With spin–orbit coupling a gap in r²SCAN+rVV10 is usually too narrow, so it needn't be nearer the real one than the gap without."], "caution": "The crystal's structure or ground state is in some doubt; see the notes after the results.", "structure": {"cell": {"a": 10.538}, "sites": [["Cs", "4a", 0.0674, 0.0674, 0.0674], ["Cs", "4a", 0.3126, 0.3126, 0.3126], ["Cs", "4a", 0.8239, 0.8239, 0.8239], ["Bi", "4a", 0.5322, 0.5322, 0.5322], ["Se", "12b", 0.0028, 0.2077, 0.3915]], "relaxed_in": "r²SCAN+rVV10", "starting_structure": "a calculated one from the Materials Project"}, "values": {"has_imaginary_modes": false, "highest_frequency_cm-1": 198, "optical_frequencies_at_gamma_cm-1": [20, 20, 28, 29, 29, 29, 30, 30, 30, 34, 34, 34, 36, 36, 36, 41, 41, 41, 45, 45, 45, 45, 45, 47, 47, 47, 47, 51, 51, 51, 57, 57, 57, 60, 60, 60, 67, 67, 68, 68, 68, 74, 76, 76, 76, 81, 81, 81, 81, 81, 86, 86, 86, 88, 88, 88, 94, 112, 112, 113, 113, 113, 114, 114, 114, 114, 115, 115, 115, 174, 174, 175, 175, 175, 179, 179, 179, 193, 197, 197, 197], "highest_longitudinal_frequency_at_gamma_cm-1": 198, "frequencies_at_zone_boundary_cm-1": {"X": [15, 15, 16, 16, 23, 23, 28, 28, 30, 30, 34, 34, 35, 35, 37, 37, 39, 39, 40, 40, 42, 42, 45, 45, 45, 45, 46, 46, 48, 48, 52, 52, 53, 53, 55, 55, 60, 60, 61, 61, 67, 67, 70, 70, 71, 71, 79, 79, 80, 80, 81, 81, 84, 84, 86, 86, 88, 88, 92, 92, 112, 112, 112, 112, 114, 114, 114, 114, 115, 115, 119, 119, 174, 174, 175, 175, 177, 177, 185, 185, 196, 196, 198, 198], "M": [16, 16, 21, 21, 27, 27, 28, 28, 31, 31, 32, 32, 36, 36, 38, 38, 38, 38, 41, 41, 42, 42, 44, 44, 47, 47, 47, 47, 49, 49, 50, 50, 53, 53, 54, 54, 60, 60, 63, 63, 64, 64, 66, 66, 72, 72, 78, 78, 80, 80, 80, 80, 85, 85, 85, 85, 88, 88, 91, 91, 112, 112, 113, 113, 114, 114, 114, 114, 117, 117, 118, 118, 173, 173, 174, 174, 180, 180, 182, 182, 197, 197, 198, 198], "R": [24, 24, 24, 24, 26, 26, 26, 26, 35, 35, 35, 35, 37, 37, 37, 37, 38, 38, 38, 38, 43, 43, 43, 43, 46, 46, 46, 46, 49, 49, 49, 49, 57, 57, 57, 57, 60, 60, 60, 60, 61, 61, 61, 61, 76, 76, 76, 76, 81, 81, 81, 81, 83, 83, 83, 83, 89, 89, 89, 89, 114, 114, 114, 114, 114, 114, 114, 114, 118, 118, 118, 118, 172, 172, 172, 172, 181, 181, 181, 181, 198, 198, 198, 198]}, "dispersion_cm-1": {"(ζ, 0, 0)": {"ζ = 0": [0, 0, 0, 20, 20, 28, 29, 29, 29, 30, 30, 31, 33, 33, 34, 36, 36, 36, 41, 41, 41, 45, 45, 45, 45, 45, 47, 47, 47, 47, 51, 51, 53, 57, 57, 57, 60, 60, 61, 67, 67, 68, 68, 68, 74, 76, 76, 76, 81, 81, 81, 81, 85, 85, 85, 87, 88, 88, 89, 94, 112, 112, 113, 113, 114, 114, 114, 114, 115, 115, 115, 120, 174, 174, 175, 175, 177, 179, 179, 190, 193, 197, 197, 198], "ζ = 1/4*": [8, 8, 16, 20, 20, 25, 26, 30, 30, 30, 33, 33, 34, 34, 36, 36, 37, 38, 40, 41, 42, 43, 43, 45, 46, 46, 46, 47, 47, 49, 51, 51, 53, 55, 56, 57, 58, 60, 62, 65, 66, 68, 69, 69, 72, 72, 78, 78, 80, 81, 81, 81, 84, 85, 86, 86, 88, 88, 90, 93, 112, 112, 112, 113, 113, 114, 114, 114, 115, 115, 117, 120, 173, 174, 174, 175, 177, 178, 181, 188, 195, 197, 198, 198], "ζ = 1/2": [15, 15, 16, 16, 23, 23, 28, 28, 30, 30, 34, 34, 35, 35, 37, 37, 39, 39, 40, 40, 42, 42, 45, 45, 45, 45, 46, 46, 48, 48, 52, 52, 53, 53, 55, 55, 60, 60, 61, 61, 67, 67, 70, 70, 71, 71, 79, 79, 80, 80, 81, 81, 84, 84, 86, 86, 88, 88, 92, 92, 112, 112, 112, 112, 114, 114, 114, 114, 115, 115, 119, 119, 174, 174, 175, 175, 177, 177, 185, 185, 196, 196, 198, 198]}, "(ζ, ζ, 0)": {"ζ = 0": [0, 0, 0, 20, 20, 28, 29, 29, 29, 30, 30, 31, 33, 33, 34, 36, 36, 36, 41, 41, 41, 45, 45, 45, 45, 45, 47, 47, 47, 47, 51, 51, 53, 57, 57, 57, 60, 60, 61, 67, 67, 68, 68, 68, 74, 76, 76, 76, 81, 81, 81, 81, 85, 85, 85, 87, 88, 88, 89, 94, 112, 112, 113, 113, 114, 114, 114, 114, 115, 115, 115, 120, 174, 174, 175, 175, 177, 179, 179, 190, 193, 197, 197, 198], "ζ = 1/4*": [11, 13, 19, 20, 22, 25, 26, 30, 30, 31, 32, 32, 34, 34, 36, 37, 37, 39, 41, 41, 42, 43, 44, 44, 45, 46, 46, 47, 48, 49, 51, 51, 52, 54, 56, 57, 58, 60, 62, 64, 66, 67, 68, 69, 71, 72, 78, 79, 80, 80, 81, 81, 84, 85, 85, 86, 87, 88, 90, 93, 112, 112, 113, 113, 113, 114, 114, 114, 115, 116, 117, 119, 173, 174, 174, 175, 178, 179, 181, 187, 196, 197, 198, 198], "ζ = 1/2": [16, 16, 21, 21, 27, 27, 28, 28, 31, 31, 32, 32, 36, 36, 38, 38, 38, 38, 41, 41, 42, 42, 44, 44, 47, 47, 47, 47, 49, 49, 50, 50, 53, 53, 54, 54, 60, 60, 63, 63, 64, 64, 66, 66, 72, 72, 78, 78, 80, 80, 80, 80, 85, 85, 85, 85, 88, 88, 91, 91, 112, 112, 113, 113, 114, 114, 114, 114, 117, 117, 118, 118, 173, 173, 174, 174, 180, 180, 182, 182, 197, 197, 198, 198]}, "(ζ, ζ, ζ)": {"ζ = 0": [0, 0, 0, 20, 20, 28, 29, 29, 29, 30, 30, 31, 33, 33, 34, 36, 36, 36, 41, 41, 41, 45, 45, 45, 45, 45, 47, 47, 47, 47, 51, 51, 53, 57, 57, 57, 60, 60, 61, 67, 67, 68, 68, 68, 74, 76, 76, 76, 81, 81, 81, 81, 85, 85, 85, 87, 88, 88, 89, 94, 112, 112, 113, 113, 114, 114, 114, 114, 115, 115, 115, 120, 174, 174, 175, 175, 177, 179, 179, 190, 193, 197, 197, 198], "ζ = 1/4*": [15, 16, 19, 22, 23, 24, 27, 29, 31, 31, 32, 33, 34, 34, 36, 38, 39, 39, 40, 41, 42, 43, 44, 45, 45, 46, 47, 47, 48, 50, 50, 51, 53, 54, 55, 58, 58, 60, 62, 63, 65, 66, 67, 67, 71, 72, 78, 79, 80, 80, 81, 81, 83, 84, 85, 86, 87, 88, 90, 92, 112, 113, 113, 113, 113, 114, 114, 114, 116, 116, 117, 119, 173, 173, 174, 174, 179, 179, 180, 185, 196, 197, 198, 198], "ζ = 1/2": [24, 24, 24, 24, 26, 26, 26, 26, 35, 35, 35, 35, 37, 37, 37, 37, 38, 38, 38, 38, 43, 43, 43, 43, 46, 46, 46, 46, 49, 49, 49, 49, 57, 57, 57, 57, 60, 60, 60, 60, 61, 61, 61, 61, 76, 76, 76, 76, 81, 81, 81, 81, 83, 83, 83, 83, 89, 89, 89, 89, 114, 114, 114, 114, 114, 114, 114, 114, 118, 118, 118, 118, 172, 172, 172, 172, 181, 181, 181, 181, 198, 198, 198, 198]}}, "density_of_states": {"bin_width_cm-1": 10, "percent_of_modes": [0, 3, 6, 12, 15, 8, 8, 6, 11, 2, 0, 14, 0, 0, 0, 0, 0, 7, 3, 5]}, "mean_frequency_cm-1": 81, "mean_frequency_by_element_cm-1": {"Cs": 55, "Bi": 82, "Se": 106}, "debye_temperature_of_the_mean_frequency_K": 155, "widest_gap_cm-1": 52, "branch_groups": [{"branches": 60, "range_cm-1": [0, 94], "kinetic_energy_percent": {"Cs": 57, "Se": 29, "Bi": 14}}, {"branches": 12, "range_cm-1": [112, 120], "kinetic_energy_percent": {"Se": 82, "Cs": 14}}, {"branches": 12, "range_cm-1": [172, 198], "kinetic_energy_percent": {"Se": 72, "Bi": 28}}], "zero_point_energy_meV_per_atom": 15.0, "vibrational_free_energy_meV_per_atom": {"50 K": 12, "100 K": 1, "200 K": -37, "298 K": -87, "600 K": -285, "1000 K": -607}, "vibrational_entropy_J_per_K_mol_atoms": {"50 K": 14.4, "100 K": 27.8, "200 K": 43.8, "298 K": 53.5, "600 K": 70.8, "1000 K": 83.5}, "isochoric_heat_capacity_J_per_K_mol_atoms": {"50 K": 16.5, "100 K": 21.8, "200 K": 24.0, "298 K": 24.5, "600 K": 24.8, "1000 K": 24.9}, "isochoric_specific_heat_at_298_K_J_per_g_K": 0.203, "mean_on_site_force_constant_N_per_m": {"Cs": 28, "Bi": 137, "Se": 65}, "rms_displacement_along_one_axis_at_298_K_Å": {"Cs": 0.182, "Bi": 0.177, "Se": 0.178}, "rms_displacement_along_one_axis_at_0_K_Å": {"Cs": 0.052, "Bi": 0.044, "Se": 0.054}}, "ground_state": {"method": "r²SCAN+rVV10", "program": "dft", "energy_above_hull_meV_per_atom": 0, "magnetic_order": "none"}, "notes_on_the_results": {"notes": ["The zone's boundary is listed only where a wave doubles the cell. The softest mode there has 40% of its kinetic energy on Cs, 31% on Bi and 29% on Se, and moves the atoms mostly across the wavevector.", "The remaining notes are on the crystal's structure and ground state.", "The ground state's band edges weren't searched for again with spin–orbit coupling, so its gap with that may be too wide."]}, "run_times": {"this_property": ["r²SCAN+rVV10 single point, 64 runs: from 27 s (28 atoms, 32 k-points) to 5.9 min (56 atoms, 16 k-points) on 16 vCPUs, summing to 2.4 h.", "r²SCAN DFPT permittivity and Born charges with their ground state (28 atoms, 3×3×3 k-mesh, further k-points of its own for the field's response): 32 s on 16 vCPUs (AMD EPYC).", "phonopy, phonon spectrum and thermal properties from given force constants (28 atoms): 3 s on 4 vCPUs (AMD EPYC).", "phonopy, phonon density of states from given force constants (28 atoms): 2 s on 4 vCPUs (AMD EPYC).", "phonopy, phonon dispersion from given force constants (28 atoms): 2 s on 4 vCPUs (AMD EPYC).", "Together these used 39 vCPU-hours."]}}